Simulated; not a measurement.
{"formula": "Ni3B7O13I", "space_group": "F-43c", "property": "electric field gradients and quadrupole couplings", "method": {"name": "r²SCAN+U (U = 2.4 eV on Ni)", "program": "our DFT code", "known_error": "In our tests on 74 crystals, none a known magnet or with a U, 83 quadrupole couplings lay typically 10% from the measured ones, but small ones can be far off, and in four salts with nearly degenerate d orbitals Fe's Mössbauer splittings were mostly 1.6 to 3 times too large."}, "notes": ["The gradients are for atoms at rest. Vzz is the tensor's principal value of largest size. A coupling is the size of eQVzz/h, for the isotope's tabulated quadrupole moment Q (Stone, IAEA, INDC(NDS)-0833, 2021). A site's number counts its element's sites in the structure's order.", "Spin–orbit coupling is left out, which can move the gradients at and beside I. In our tests it moved some heavy elements' by next to nothing, and Bi's in Bi₂Se₃ by over half.", "The gradient at Ni is less sure than the known error says. In our repeats of gradients over 0.3 × 10²¹ V/m² that passed our other checks, our DFT code's and VASP's sizes differed by over a quarter at 17 of 48 sites of Ni and 12 of 44 of Ir, against 4% of all others.", "The gradients are those of the magnetic state, whose order, uneven filling of the orbitals or slight distortion can give a site a gradient or an asymmetry that the structure's symmetry forbids. Where it makes a site's atoms differ, the largest is given. An NQR line leaves out the hyperfine field of that order, which would split it.", "The remaining notes are on the crystal's structure and ground state.", "In our tests on oxides of divalent Mn or Ni, the gap in r²SCAN with a U was mostly too narrow, by up to 1.8 eV.", "With spin–orbit coupling a gap in r²SCAN+U is usually too narrow, so it needn't be nearer the real one than the gap without.", "r²SCAN+U can choose the wrong magnetic order, or give one to a crystal that really has none."], "caution": "The crystal's structure or ground state is in some doubt; see the notes after the results.", "structure": {"cell": {"a": 12.051}, "sites": [["Ni", "24c", 0, 0.25, 0.25], ["B", "24d", 0.25, 0, 0], ["B", "32e", 0.0801, 0.0801, 0.0801], ["O", "8a", 0, 0, 0], ["O", "96h", 0.0183, 0.0977, 0.1799], ["I", "8b", 0.25, 0.25, 0.25]], "relaxed_in": "r²SCAN+U (U = 2.4 eV on Ni)", "starting_structure": "a calculated one from the Materials Project"}, "values": {"sites": {"Ni": {"Vzz_1e21_V_per_m2": 11.4, "asymmetry": 0.0, "isotope": "61Ni", "quadrupole_coupling_size_MHz": 44.8, "highest_NQR_line_MHz": 22.4}, "B1": {"Vzz_1e21_V_per_m2": -0.075, "asymmetry": 0.0, "Vzz_axis": "along ⟨100⟩", "isotope": "11B", "quadrupole_coupling_size_MHz": 0.074, "highest_NQR_line_MHz": 0.037}, "B2": {"Vzz_1e21_V_per_m2": 1.34, "asymmetry": 0.0, "Vzz_axis": "along ⟨111⟩", "isotope": "11B", "quadrupole_coupling_size_MHz": 1.31, "highest_NQR_line_MHz": 0.657}, "O1": {"Vzz_1e21_V_per_m2": 0.0}, "O2": {"Vzz_1e21_V_per_m2": -10.4, "asymmetry": 0.43, "isotope": "17O", "quadrupole_coupling_size_MHz": 6.46, "highest_NQR_line_MHz": 1.87}, "I": {"Vzz_1e21_V_per_m2": -1.25, "asymmetry": 0.0, "isotope": "127I", "quadrupole_coupling_size_MHz": 20.8, "highest_NQR_line_MHz": 6.23}}}, "ground_state": {"method": "r²SCAN+U", "program": "our DFT code", "energy_above_hull_meV_per_atom": 0, "magnetic_order": "antiferromagnetic"}, "notes_on_the_results": {"notes": ["By Löwdin's projections, B1's p orbital along the axis of Vzz holds 0.58 electrons, and the two across it 0.59 each on average; B2's p orbital along the axis of Vzz holds 0.56 electrons, and the two across it 0.59 each on average. These counts move charge from anions to cations, so they compare only between sites with like neighbours, and to about 0.03 electron. In our tests an imbalance of under 0.2 electron followed the gradient poorly.", "The remaining notes are on the crystal's structure and ground state.", "The electrons with a U may settle in several states, and this is the lowest that a search found in this cell.", "The ground state's band edges weren't searched for again with spin–orbit coupling, so its gap with that may be too wide."]}, "run_times": {"this_property": ["Our DFT code, r²SCAN+U single point with electric field gradients (48 atoms, 5×5×5 k-mesh, spin-polarised): 1.9 min on 16 vCPUs (AMD EPYC).", "Our DFT code, r²SCAN+U single point (48 atoms, 5×5×5 k-mesh, spin-polarised): 1.9 min on 16 vCPUs (AMD EPYC).", "Together these used 62 vCPU-minutes."]}}